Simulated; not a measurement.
{"property": "capture of carriers at a defect's level", "host": "zinc-blende GaP", "formula": "GaP", "space_group": "F-43m", "defect": "Ga on a site of P", "symbol": "Ga_P", "level": "(-1/-2)", "series": ["Capture at the levels of Ga_P in zinc-blende GaP", "Capture at the (-1/-2) level of Ga_P in zinc-blende GaP, alone and with a neighbouring defect", "Capture at the (-1/-2) level of defects on a site of P in zinc-blende GaP", "Capture at the (-1/-2) level of Ga on an anion's site, in several hosts"], "method": "Every value is calculated by DFT, and not measured, in our plane-wave PAW DFT code. Each is under its method's name: the screened hybrid HSE06; DD-r²SCAN, which is r²SCAN with a share of 1/ε∞ = 0.107 of unscreened exact exchange; the middle-range hybrid HISS; or plain r²SCAN, whose gap is too narrow. The cell has 216 sites, on r²SCAN's lattice, with one mean-value k-point and smooth cutoffs centred on 300 eV (HSE06 and HISS) and 360 eV (DD-r²SCAN and r²SCAN). Each charge's start came from a search of many sites, shapes and spins in r²SCAN and HSE06. HSE06 relaxed those starts. To find two states that a downhill path joins, one charge's structure is then given the other charge and relaxed. Each method relaxed both states at those spins, and followed each along the line through the minima, with closed shells kept unpolarised. Lower electronic states were searched for at both minima's structures, and not at the other points. The points take a looser SCF tolerance than the default, which moved a test's energy by under 0.2 meV. Where the carrier leaves its orbital on the defect, the difference of the two curves is extended as a straight line. Levels have Kumagai and Oba's correction (Phys. Rev. B 89, 195205), and count from that method's own band edges. The ions beyond the cell are added, as a second vibration that a point charge displaces, to the relaxation energies, Huang–Rhys factors, light, barriers and cross-sections. Cross-sections follow Alkauskas, Yan and Van de Walle (Phys. Rev. B 90, 075202), on each method's anharmonic curves. All take HSE06's electron–phonon coupling with the bands within 26 meV of the edge, uncorrected for the cell's charge, and a point charge's Sommerfeld factor at HSE06's harmonic mean mass. That analysis is by our own code. There is no spin–orbit coupling, dispersion term, vibrational entropy or narrowing of the gap by vibrations.", "lab_check": {"result": "This kind missed most of the marks that were set before it was compared with measurements. Only its levels passed. The figures are HSE06's, mostly for Si, Ge and GaN, and no gate oxide or silicon nitride was checked.", "levels": "Passed in HSE06 and DD-r²SCAN, and missed in the other two. 55 of 57 were found, and missed by 0.13 eV on average (10% of the gap), and by up to 0.67. DD-r²SCAN's missed by 0.13, HISS's by 0.18 and r²SCAN's by 0.28. Differences within a host missed by 0.14 eV, which is 90% of their mean size, though those over 0.2 eV had the right sign in 93% of pairs. The only three in oxides (Ga₂O₃ and ZnO) were all about 0.4 eV too shallow (34 to 71% of their depth). HSE06's gaps of GaN and AlN are 8% too narrow, and the other hybrids' 5 to 16% too wide. Oxides' gaps may be further off.", "relaxation_energies": "Missed. 20 were too large by 0.17 eV on average (53% of the measured mean), as an offset and not a factor, and the other hybrids' were larger still. In GaN about 0.07 eV of that comes from how the measured ones are defined. Changes within a host were good to 28%, and those over 0.1 eV had the right sign in 96% of pairs. Ten phonon energies were 37% too low, largely as they leave out the ions beyond the cell.", "light": "Missed. All 16 energies were too low, by 0.45 eV on average (17%; DD-r²SCAN's missed by 12% and HISS's by 11%) and by up to 1.3 in ZnO, though changes over 0.2 eV within a host all had the right sign. Ten widths in GaN were within 11% on average, but their order was unreliable.", "cross_sections": "Missed badly. 30 of 44 got a value. The 16 that release under three times their relaxation energy were off by a median factor of 10, and by up to 10⁵. The other 14 were off by a median factor of about 6,000, and by up to 10¹⁰ or more, nearly all too low, as were all 7 at attractive centres.", "barriers": "Missed. The cross-sections' own had a value for only 11, which missed by 0.02 eV on average, or as much as their size. Of the 16 classical barriers on the curves, 8 were under 0.1 eV, and the rest were 0.12 to 2.3 eV. So a high barrier or a small cross-section here doesn't show that the real capture is slow."}, "known_error": "A random sample, of 69 levels of 25 defects, was repeated in HSE06 in a cell about twice as large, at one k-point. In gaps over 2 eV the levels moved by 0.3% of the gap on average, the relaxation energies by 1.5% of their mean and the barriers by 5% of theirs. In narrower gaps those were 1.3%, 7% and 27%, the last mostly in a few cases. Cross-sections typically moved under twofold, but at worst by over 10⁵ (in Ge). By the later, fuller set of those repeats, about one in nine distances between the minima, and one in seven Huang–Rhys factors, moved by 10% or more. Searching 26 crossings in all coordinates changed their barriers by about 20% of their mean, and lowered 5 by over 0.1 eV. In a small cell, VASP's HSE06 repeated 172 sums of the two relaxation energies to 0.3% of their mean in the wider gaps, and to 0.5% in the narrower. In one more it ended in another electronic state, and was 55% higher. A barrier that rests on an extended curve is rough. Searching 47 defects again, with three times the random moves, found a state that was over 0.1 eV lower at 5 of their 154 stable charges (3%), all in oxides.", "definitions": "Q is the mass-weighted distance along the straight line from the higher charge's minimum (x = 0) to the lower's (x = 1). A charge's relaxation energy is its energy at the other's structure above its own minimum. Its phonon energy is from the cell's curvature along Q about that minimum, and its Huang–Rhys factor counts the phonons in its relaxation. A barrier on the curves is the least classical energy at which the two states meet, with the carrier at its band's edge. Tunnelling or a crossing off the line can make a real activation energy far lower, and a repulsive centre's field adds to it. Marcus's is (released − λ)²/4λ, for the mean relaxation energy λ, where the two are within twofold. A capture is inverted if it releases more than the final charge's relaxation energy. Light's energies are vertical ones, between the level and that band's edge. They're given where they lie in the gap and both charges keep the carrier on the defect, and don't show that it glows. A width is at half height, for a Gaussian. It takes one vibration along the line for all those in the cell, and so is narrower than they would give wherever soft and stiff ones both take part. A cross-section is for direct capture by many phonons alone, into one final structure, and is the coefficient over √(3kT/m), with the density-of-states mass. It leaves out capture through excited or hydrogen-like states, other vibrations, Auger capture and light, so a real one can be far larger. The carrier is taken to be in its band, though many oxides trap holes by themselves. A host's atom between the sites, with an empty site beside it, has sometimes just swung aside by about 1 Å, with its bonds whole. A small v is a vacancy.", "notes_with_values_in_HSE06_unless_they_name_another_method": ["Some of these results are doubtful; see the notes after them."], "band_gap_eV": {"HSE06": 2.26, "DD-r²SCAN": 2.35, "HISS": 2.54, "r²SCAN": 1.85}, "level_above_valence_band_eV": {"HSE06": 1.22, "DD-r²SCAN": 1.24, "HISS": 1.41, "r²SCAN": 0.96}, "distance_between_the_minima_u½Å": {"HSE06": 2.19, "DD-r²SCAN": 2.1, "HISS": 2.14, "r²SCAN": 2.06}, "longest_move_of_an_atom_Å": {"HSE06": 0.11, "DD-r²SCAN": 0.1, "HISS": 0.12, "r²SCAN": 0.1}, "part_of_each_relaxation_energy_from_ions_beyond_the_cell_eV": 0.02, "states": [{"charge": -1, "net_spin_μB": 1, "structure_in_HSE06": "One Ga lies on a 4-fold site of P, with 4 Ga at 2.36 to 2.53 Å.", "relaxation_energy_eV": {"HSE06": 0.26, "DD-r²SCAN": 0.25, "HISS": 0.3, "r²SCAN": 0.21}, "phonon_energy_meV": {"HSE06": 20, "DD-r²SCAN": 20, "HISS": 22, "r²SCAN": 19}, "Huang_Rhys_factor": {"HSE06": 12.0, "DD-r²SCAN": 12.0, "HISS": 13.0, "r²SCAN": 10.0}}, {"charge": -2, "net_spin_μB": 0, "structure_in_HSE06": "One Ga lies on a 4-fold site of P, with 4 Ga at 2.34 to 2.35 Å.", "relaxation_energy_eV": {"HSE06": 0.3, "DD-r²SCAN": 0.29, "HISS": 0.35, "r²SCAN": 0.25}, "phonon_energy_meV": {"HSE06": 23, "DD-r²SCAN": 24, "HISS": 26, "r²SCAN": 22}, "Huang_Rhys_factor": {"HSE06": 12.0, "DD-r²SCAN": 12.0, "HISS": 13.0, "r²SCAN": 11.0}}], "electron_capture": {"reaction": "Ga_P(-1) + e⁻ → Ga_P(-2)", "centre": "repulsive", "energy_released_eV": {"HSE06": 1.04, "DD-r²SCAN": 1.12, "HISS": 1.13, "r²SCAN": 0.89}, "Marcus's_barrier_eV": {"HSE06": 0.51, "DD-r²SCAN": 0.66, "HISS": 0.49, "r²SCAN": 0.47}, "emitted_light_eV": {"HSE06": 0.74, "DD-r²SCAN": 0.83, "HISS": 0.78, "r²SCAN": 0.64}, "its_width_at_0_K_eV": {"HSE06": 0.2, "DD-r²SCAN": 0.2, "HISS": 0.22, "r²SCAN": 0.18}, "absorbed_light_that_frees_the_carrier_eV": {"HSE06": 1.3, "DD-r²SCAN": 1.37, "HISS": 1.43, "r²SCAN": 1.1}, "doubts_on_the_cross_section": "In HSE06 the capture releases over three times its relaxation energy, where one vibration gives far too little, and other routes usually take over.", "direct_multiphonon_cross_section_at_300_K_cm²": {"HSE06": 5.1e-23, "DD-r²SCAN": 2.6e-24, "HISS": 7.9e-23, "r²SCAN": 2.8e-22}, "its_range_among_the_hybrids_in_decades": 1.5, "in_HSE06": {"coupling_eV_per_u½Å": 0.0027, "coupling_taken_at": "Ga_P(-2)", "Sommerfeld_factor_at_300_K": 0.027, "coefficient_at_300_K_cm³_per_s": 9.7e-16, "cross_section_cm²": {"150 K": "under 1e-24", "450 K": 2.2e-21}, "its_activation_energy_near_300_K_eV": 0.25}}, "hole_capture": {"reaction": "Ga_P(-2) + h⁺ → Ga_P(-1)", "centre": "attractive", "energy_released_eV": {"HSE06": 1.22, "DD-r²SCAN": 1.24, "HISS": 1.41, "r²SCAN": 0.96}, "barrier_rests_on_an_extended_curve_in": "HSE06, DD-r²SCAN, HISS and r²SCAN", "Marcus's_barrier_eV": {"HSE06": 0.79, "DD-r²SCAN": 0.86, "HISS": 0.91, "r²SCAN": 0.57}, "emitted_light_eV": {"HSE06": 0.96, "DD-r²SCAN": 0.99, "HISS": 1.11, "r²SCAN": 0.75}, "its_width_at_0_K_eV": {"HSE06": 0.17, "DD-r²SCAN": 0.17, "HISS": 0.2, "r²SCAN": 0.15}, "absorbed_light_that_frees_the_carrier_eV": {"HSE06": 1.52, "DD-r²SCAN": 1.53, "HISS": 1.76, "r²SCAN": 1.21}, "doubts_on_the_cross_section": "In HSE06 the capture releases over three times its relaxation energy, where one vibration gives far too little, and other routes usually take over. An attractive centre often captures much faster through its hydrogen-like states.", "direct_multiphonon_cross_section_at_300_K_cm²": {"HSE06": "under 1e-24", "DD-r²SCAN": "under 1e-24", "HISS": "under 1e-24", "r²SCAN": 6.2e-22}, "in_HSE06": {"coupling_eV_per_u½Å": 0.021, "coupling_taken_at": "Ga_P(-1)", "Sommerfeld_factor_at_300_K": 14.0}}, "agreement_between_methods": {"the_level_lies": {"in the gap's upper half": "HSE06, DD-r²SCAN, HISS and r²SCAN"}, "the_lower_barrier_on_the_curves_is": {"the electron's": "HSE06, DD-r²SCAN, HISS and r²SCAN"}, "the_electron's_capture_is": {"inverted": "HSE06, DD-r²SCAN, HISS and r²SCAN"}, "the_hole's_capture_is": {"inverted": "HSE06, DD-r²SCAN, HISS and r²SCAN"}, "range_of_λ_among_the_hybrids_as_percent_of_its_mean": 19}, "atoms_in_HSE06": {"orbital_that_takes_the_carrier": "By Löwdin's projections at x = 0.5 and one k-point, which can make like atoms differ, it has 26% on Ga1 (mostly p) and 23% on Ga5 (mostly p), and 5% on the half of the atoms that is furthest from the defect.", "bonds_and_near_distances_that_change_most_Å_from_-1_to_-2": ["Ga5–Ga1 2.525 → 2.343", "P3–Ga5 2.346 → 2.385", "Ga6–P1 2.363 → 2.328", "Ga7–P2 2.362 → 2.328", "Ga8–P3 2.357 → 2.329", "Ga4–Ga1 2.370 → 2.343"], "columns": "atom | place at x = 0, in Å from the defect's middle | move to x = 1, in Å | moments at x = 0 and 1, in μB | Bader charges likewise", "nearest_atoms": ["Ga1 | 0.00 0.00 0.00 | 0.04 0.06 -0.05 | 0.24 0.00 | -0.07 -0.07", "Ga2 | 1.45 -1.32 1.32 | -0.06 0.02 -0.01 | 0.02 0.00 | 0.63 0.62", "Ga3 | -1.30 -1.30 -1.49 | -0.01 0.00 0.09 | 0.04 0.00 | 0.64 0.62", "Ga4 | -1.30 1.50 1.30 | -0.02 -0.09 0.01 | 0.04 0.00 | 0.64 0.62", "Ga5 | 1.43 1.48 -1.47 | -0.03 -0.07 0.07 | 0.23 0.00 | 0.73 0.62", "P1 | 2.76 0.03 -2.78 | 0.03 0.04 -0.03 | 0.05 0.00 | -0.96 -0.97", "P2 | 2.76 2.78 -0.03 | 0.03 0.02 -0.04 | 0.05 0.00 | -0.96 -0.97", "P3 | 0.01 2.80 -2.79 | 0.05 0.00 0.00 | 0.04 0.00 | -0.96 -0.97", "Ga6 | 4.12 1.40 -4.14 | 0.02 0.00 -0.02 | 0.02 0.00 | 0.96 0.96", "Ga7 | 4.12 4.14 -1.40 | 0.02 0.01 0.00 | 0.02 0.00 | 0.96 0.96", "Ga8 | 1.39 4.15 -4.15 | 0.00 0.00 0.00 | 0.01 0.00 | 0.96 0.96"]}, "curves_in_HSE06": {"columns": "x | Q in u½Å | the cell's energy in eV above its own minimum, of Ga_P(-1) | of Ga_P(-2). Brackets mark a point that the curve leaves out, as one charge's electrons are changing their state there or before it, and a dash one that wasn't obtained.", "points": ["-3.69 | -8.07 | 2.537 | (4.004)", "-2.62 | -5.74 | 1.378 | (2.794)", "-1.67 | -3.65 | 0.584 | 1.680", "-0.78 | -1.70 | 0.132 | 0.810", "0.00 | 0.00 | 0.000 | 0.277", "0.25 | 0.55 | 0.014 | 0.159", "0.50 | 1.09 | 0.058 | 0.073", "0.75 | 1.64 | 0.132 | 0.019", "1.00 | 2.19 | 0.237 | 0.000", "1.69 | 3.70 | (0.461) | 0.158", "2.32 | 5.09 | – | 0.631", "2.92 | 6.39 | – | 1.435", "3.49 | 7.64 | – | 2.645"]}, "host_crystal": {"primitive_cell_Å": ["2.7260 -2.7260 0.0000", "-2.7260 0.0000 -2.7260", "2.7260 2.7260 0.0000"], "supercell_matrix": [[-3, -6, -3], [-3, 0, 3], [-3, 0, -3]], "nearest_image_Å": 16.4, "means_over_directions_in_r²SCAN": {"optical_permittivity": 9.38, "static_permittivity": 11.4, "mean_longitudinal_optical_phonon_meV": 49}, "masses_of_one_band_and_valley_in_HSE06": {"electron": {"density_of_states": 0.38, "harmonic_mean": 0.3}, "hole": {"density_of_states": 0.66, "harmonic_mean": 0.23}}}, "notes_on_the_results": {"notes_with_values_in_HSE06_unless_they_name_another_method": ["In this host bonds that should be equal can come out slightly unequal. "]}, "run_times": ["HSE06 relaxation and search for lower electronic states in our DFT code, 3 runs (216 atoms): 23 to 40 s each on one H100.", "HSE06 in our DFT code: both charges' relaxations, the points of both curves, and the searches for lower electronic states (216 atoms): 12,479 s on 32 vCPUs (AMD EPYC 9755).", "HSE06 relaxation of the perfect supercell, and band edges in the primitive cell, in our DFT code (216 atoms): 12 s on one H100.", "HSE06 electron–phonon couplings with the band edges in our DFT code (216 atoms): 251 s on one H100.", "DD-r²SCAN in our DFT code: both charges' relaxations, the points of both curves, and the searches for lower electronic states (216 atoms): 469 s on one H100.", "DD-r²SCAN relaxation of the perfect supercell, and band edges in the primitive cell, in our DFT code (216 atoms): 23 s on one H200.", "HISS in our DFT code: both charges' relaxations, the points of both curves, and the searches for lower electronic states (216 atoms): 361 s on one H100.", "HISS relaxation of the perfect supercell, and band edges in the primitive cell, in our DFT code (216 atoms): 26 s on one H100.", "r²SCAN in our DFT code: both charges' relaxations, the points of both curves, and the searches for lower electronic states (216 atoms): 1,954 s on 32 vCPUs (Intel Xeon 6975P-C).", "r²SCAN relaxation of the perfect supercell, and band edges in the primitive cell, in our DFT code (216 atoms): 112 s on 32 vCPUs (Intel Xeon)."]}